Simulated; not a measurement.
{"step": "cyclo[CH(CH3)CH2CH2CH2CH2]* → cyclo[C(CH3)CH2CH2CH2CH2]* + H*", "face": "HfSi(210)", "about": "Part of a network of reactions for the thermal atomic layer deposition of HfSi on itself. The slab was cut from the crystal at rev-vdW-DF2's lattice (a = 6.878, b = 3.778, c = 5.234 Å), and is 6.0 Å thick, with its lowest 42% of atoms held and Si outermost. In rev-vdW-DF2 it had the lowest surface energy of 39 endings of 9 low-index faces that aren't polar, each in its smallest cell, at chemical potentials midway between those of the film's equilibria with its two neighbouring solids. In rev-vdW-DF2's tests of this slab with Cl, CO and an adatom, a finer k-mesh than the energies' moved an energy of adsorption by up to 0.004 eV (0.2%), a wider cell (where the site was the same) by 0.009 eV (0.5%), and more held layers by 0.07 eV (4.1%), where the percentages are of those energies' mean size.", "method": "Plane-wave PAW DFT in our DFT code. rev-vdW-DF2 made the structures and vibrations, from starts that learned potentials proposed, and r²SCAN+rVV10, optB88-vdW and RPBE are single points on those structures. optB88-vdW is close kin to rev-vdW-DF2, so their agreement shows little, and RPBE has no dispersion, so it binds large fragments too weakly. A star marks what is adsorbed. Each fragment is alone in its cell on a clean face, where a film that grows is crowded and rough. Energies are electronic, with no zero-point energy unless they say so. The slab is Hf24Si24, with its lowest 20 atoms held, in a cell of 1.07 nm² by 25 Å, with a dipole correction. Its k-mesh is 2×2 shifted for structures and 3×3 for energies, which are extrapolated from a Gaussian smearing of 0.2 eV. Each energy had a search for lower electronic states. rev-vdW-DF2's also tested for a magnet, and the other methods have spin only where it found one. Wavenumbers are with the slab held still, so by the reduced mass the stretch of a bond to one of its atoms is too low, by up to about half where that atom is much the lighter. Reactants and products are each at their lowest found, and apart, from runs that aren't among those timed here. Free molecules and solids were relaxed in rev-vdW-DF2 too, in cells and meshes of their own, and each method has one cutoff for them and the slab. Atoms count as bonded within 1.22 times the sum of their covalent radii plus 0.1 Å, and hollows of different stacking aren't told apart.", "search": "The learned potential PET-MAD began 18 scans and 40 guesses with the bonds half made, and refined the lowest, which it also tried at 24 other places. Another learned potential climbed from 32 copies of the lowest tops. DFT tried 3 of the lowest paths, and a lower one may exist. Moves between sites and conformers are taken to be faster than the step. One calculator jumped between all these structures, which is the likely cause of any warning on its trajectory's energy.", "known_errors": ["Against 15 barriers of small molecules on Ru, Rh, Ir and NiAl, derived from measurements (three are those of functionals that match molecular beams, one of them RPBE), the mean absolute error was 0.41 eV (46% of the mean size) in rev-vdW-DF2, 0.50 (55%) in r²SCAN+rVV10, 0.35 (39%) in optB88-vdW and 0.16 (18%) in RPBE. On average rev-vdW-DF2 put the 7 from the gas 0.56 eV (77%) too low, the 5 splittings on the surface 0.29 eV (31%) too low and the 3 recombinations 0.28 eV (22%) too high. In rev-vdW-DF2, 29 differences between them of over 0.2 eV (0.87 on average) were 58% off, and 86% had the right sign. So rev-vdW-DF2 missed our pass mark (0.2 eV and 25%, with differences under 50% off and 85% right in sign). RPBE met it. Trends between faces are barely tested. No measured case had a halogen, a precursor or a large ligand, or was on Mo or a silicide.", "A random 162 steps were searched again on PET-MAD alone, about three times as hard and from another seed. In rev-vdW-DF2 its top was over 0.1 eV lower (about 14% of a typical barrier) in 24, and that much higher in 11. Only 10 of the lower ones were converged saddles that lead to the products, and those were at most 0.5 eV lower.", "As a test of the program alone, VASP made r²SCAN+rVV10 single points on the same structures for 1099 steps of smaller fragments without spin. Its barriers differed from our DFT code's by a mean 0.004 eV (0.6% of their mean size), and by at most 0.03."], "outcome": "The top is a saddle that was converged on DFT's forces, with a negative curvature along its mode. DFT relaxations from its two sides gave the structures before and after it. Those could stop at 0.05 eV/Å, so either may be a shelf and no true minimum.", "top_above_the_reactants_eV": {"rev-vdW-DF2": 1.02, "r²SCAN+rVV10": 1.06, "optB88-vdW": 1.13, "RPBE": 1.35, "range": "0.33 eV, 29% of their mean size (0.11 eV without RPBE)"}, "top_above_the_free_molecule_eV": {"rev-vdW-DF2": 0.36, "r²SCAN+rVV10": 0.38, "optB88-vdW": 0.37, "RPBE": 1.63, "range": "1.27 eV, 185% of their mean size (0.02 eV without RPBE)", "signs": "agree"}, "reaction_energy_eV": {"rev-vdW-DF2": 0.52, "r²SCAN+rVV10": 0.53, "optB88-vdW": 0.59, "RPBE": 0.93, "range": "0.41 eV, 64% of their mean size (0.07 eV without RPBE)", "signs": "agree"}, "rates": {"about": "By transition-state theory, at kT/h over the highest in free energy of the top and the two sides, with no tunnelling, diffusion or count of equivalent paths. Where two fragments meet, a constant is per site, and is to be multiplied by both coverages. The adsorbate's atoms vibrate harmonically on a rigid slab, with imaginary modes and those under 50 cm⁻¹ raised to that, which understates the entropy of what is loosely bound.", "°C": [200, 300, 400], "forward": {"rev-vdW-DF2_zero_point_change_to_the_top_eV": -0.17, "rev-vdW-DF2_prefactor_over_the_top_at_300_°C_per_s": "6.2e+11", "log10_rate_constant_per_s": {"rev-vdW-DF2": [2.7, 4.3, 5.5], "r²SCAN+rVV10": [2.2, 3.9, 5.1], "optB88-vdW": [1.5, 3.4, 4.7], "RPBE": [-0.8, 1.5, 3.0], "range": [3.5, 2.8, 2.5], "range_without_RPBE": [1.2, 0.9, 0.8]}}, "backward": {"rev-vdW-DF2_zero_point_change_to_the_top_eV": -0.04, "rev-vdW-DF2_prefactor_over_the_top_at_300_°C_per_s": "1.2e+13", "log10_rate_constant_per_s": {"rev-vdW-DF2": [8.0, 9.0, 9.6], "r²SCAN+rVV10": [7.7, 8.7, 9.4], "optB88-vdW": [7.7, 8.7, 9.4], "RPBE": [8.9, 9.7, 10.2], "range": [1.2, 1.0, 0.8], "range_without_RPBE": [0.3, 0.3, 0.2]}}, "from_the_gas": {"about": "Of an ideal gas that is trapped at every collision, and then either leaves or takes this step, on 15 sites a nm².", "collisions_per_site_and_s_at_10_Pa": [8800.0, 8000.0, 7400.0], "log10_chance_per_collision": {"rev-vdW-DF2": [-7.4, -6.9, -6.5], "r²SCAN+rVV10": [-7.6, -7.1, -6.6], "optB88-vdW": [-7.5, -7.0, -6.6], "RPBE": [-21.0, -18.1, -16.1], "range": [13.6, 11.2, 9.6], "range_without_RPBE": [0.2, 0.2, 0.1]}}}, "in_rev-vdW-DF2": {"apart": {"cyclo[CH(CH3)CH2CH2CH2CH2]*": "no bond to the slab", "cyclo[C(CH3)CH2CH2CH2CH2]*": "C to 1 Hf; C to 1 Si", "H*": "H to 2 Hf"}, "along_the_path": {"before": {"eV_against_the_top_on_the_structures_mesh": -0.94, "parting_C5–H6_Å": 1.13, "bonded": "H to 1 Hf"}, "top": {"eV_against_the_top_on_the_structures_mesh": 0.0, "parting_C5–H6_Å": 1.75, "bonded": "C to 1 Hf (×2); H to 1 Hf (×2)"}, "after": {"eV_against_the_top_on_the_structures_mesh": -0.18, "parting_C5–H6_Å": 2.36, "bonded": "C to 1 Hf (×2); H to 2 Hf and 1 Si; H to 1 Hf"}}, "at_the_top": {"bonds_to_the_slab_Å": {"C5–Hf(s)": [2.52], "H6–Hf(s)": [1.93], "C7–Hf(s)": [2.66], "H8–Hf(s)": [2.1]}, "own_bonds_Å": {"C1–C5": 1.52, "C5–C7": 1.52, "C7–H8": 1.16, "C7–C10": 1.54, "C10–C13": 1.53, "C5–C16": 1.54, "C13–C16": 1.53}, "bader_charge_e": -0.59, "bader_charges_e": {"C1": 0.03, "C5": -0.19, "C7": -0.06, "C10": 0.04, "C13": 0.04, "C16": 0.03}, "work_function_eV": {"clean": 4.4, "with_it": 3.84}, "d_band_centre_of_the_bonded_atoms_when_clean_eV": 1.36, "largest_move_of_a_slab_atom_Å": 0.25, "wavenumbers_cm-1": "869i 58 67 88 130 178 195 217 246 316 360 420 533 581 624 725 810 832 859 898 900 969 1001 1012 1030 1077 1133 1139 1175 1212 1215 1254 1275 1285 1300 1355 1416 1420 1426 1432 1439 1498 1530 2268 2871 2889 2894 2915 2936 2954 2967 2982 2994 3002", "structure_Å": "C1 0.00 0.00 2.75; H2 -0.98 -0.11 2.25; H3 -0.15 -0.13 3.83; H4 0.34 1.04 2.59; C5 1.02 -1.00 2.24; H6 1.50 -0.10 0.81; C7 0.63 -2.47 2.32; H8 0.61 -3.06 1.32; H9 -0.41 -2.60 2.64; C10 1.68 -3.18 3.19; H11 1.32 -3.16 4.24; H12 1.83 -4.23 2.91; C13 2.93 -2.32 3.05; H14 3.66 -2.46 3.86; H15 3.45 -2.57 2.10; C16 2.37 -0.90 2.98; H17 2.17 -0.52 4.00; H18 3.07 -0.18 2.51; Hf(s) 0.94 -1.65 -0.19"}}, "notes": ["In RPBE the reactant lies above the free molecule at this structure, so that method's rates here mean little.", "No barrier was sought between the gas and its adsorbed state."], "run_times": ["a search for a fragment's poses with the learned potential PET-MAD (66 atoms): 528 s on 16 vCPUs (AMD EPYC).", "a search for a step's saddles with the learned potential PET-MAD (66 atoms): 702 s on 16 vCPUs (AMD EPYC).", "rev-vdW-DF2 search for a saddle and its ends in our DFT code, with the learned potential PET-MAD choosing the steps (66 atoms): 596 s on 16 vCPUs (AMD EPYC).", "rev-vdW-DF2 relaxation of a slab in our DFT code (48 atoms): 69 s on 16 vCPUs (Intel Xeon).", "rev-vdW-DF2 single point on a slab in our DFT code, with a search for lower electronic states, 3 runs (48 to 66 atoms): 46 to 711 s each on 16 vCPUs (AMD EPYC, Intel Xeon).", "r²SCAN+rVV10 single point on a slab in our DFT code, with a search for lower electronic states, 2 runs (48 to 66 atoms): 94 to 213 s each on 16 vCPUs (AMD EPYC, Intel Xeon).", "optB88-vdW single point on a slab in our DFT code, with a search for lower electronic states, 2 runs (48 to 66 atoms): 50 to 55 s each on 16 vCPUs (AMD EPYC, Intel Xeon).", "RPBE single point on a slab in our DFT code, with a search for lower electronic states, 2 runs (48 to 66 atoms): 33 to 46 s each on 16 vCPUs (AMD EPYC).", "searches for saddles and their ends with a learned potential, and not DFT (66 atoms): 17 s on one shared H100.", "rev-vdW-DF2 force constants of an adsorbate by finite differences in our DFT code, 3 runs (66 atoms): 487 to 649 s each on 16 vCPUs (AMD EPYC)."]}